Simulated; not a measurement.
{"formula": "AuGe", "space_group": "Fddd", "property": "optical response and colour of a metal", "method": {"name": "r²SCAN", "program": "dft", "known_error": "In our tests on 21 metals, its reflectance near 633 nm missed the measured one by 4 percentage points in the median, but by 19 to 28 in copper, TiN and AuAl₂, and in an earlier test by 38 in VN."}, "notes": ["The spectrum is that of independent particles, without local fields or spin–orbit coupling. The free electrons' damping isn't calculated, but taken as 0.1 eV. The transitions between bands are smeared by 0.1 eV, and their lifetimes, which would smooth peaks and dips, are left out.", "A reflectance is a flat surface's at normal incidence, and the colour is that of its mirror reflection in daylight. They and ε are means over polarisations. The film is free-standing and has that mean ε, and the sunlight is AM1.5G. The sphere is far smaller than the wavelength, and a value for a range is a mean over photon energy.", "r²SCAN puts the filled d bands of Au too high, so any transitions from them begin too low, in a true metal by some tenths of an eV.", "The lowest plasmon is taken as the first energy at which ε₁ rises through zero with an ε₂ under 2, or under 5 if that zero is sharp. The strongest peak of energy loss can lie far higher. Over 8 eV ε₁ often grazes zero, so the plasmon can be many eV wide, and another zero could have counted. Its energy hasn't been tested against measurement."], "caution": "The crystal's structure or ground state is in some doubt; see the notes after the results.", "structure": {"origin_choice": 2, "cell": {"a": 6.91, "b": 8.06, "c": 10.905}, "sites": [["Au", "16e", 0.3376, 0.125, 0.125], ["Ge", "16f", 0.125, 0.4106, 0.125]], "relaxed_in": "r²SCAN", "starting_structure": "a calculated one from the Alexandria database"}, "values": {"unscreened_plasma_energy_of_free_electrons_eV": 8.13, "least_unscreened_plasma_energy_over_polarisations_eV": 7.42, "polarisation_of_plasmon_and_onset": "along b", "lowest_plasmon_eV": 12.48, "interband_onset_eV": null, "reflectance_percent": {"450 nm": 77, "550 nm": 78, "633 nm": 78, "650 nm": 79}, "permittivity_at_633_nm": {"ε1": -24, "ε2": 22}, "interband_ε2": {"0.5 eV": 124, "0.75 eV": 67, "1 eV": 45, "1.25 eV": 34, "1.5 eV": 28, "2 eV": 21, "3 eV": 9.2, "5 eV": 4.6}, "plasmonic_quality_−ε1/ε2_at_633_nm": 1.1, "colour_CIELAB": {"L*": 91, "a*": 0, "b*": 1, "C*": 1}, "sunlight_absorbed_by_an_opaque_piece_percent": 18, "daylight_through_a_10_nm_film_percent": 16, "width_of_hyperbolic_range_eV": 0.0, "absorption_of_a_small_sphere_in_water_um2_per_um3": {"400 to 700 nm": 9.2, "700 to 1350 nm": 1.8}, "mean_interband_ε2_from_800_to_2500_nm": 54}, "ground_state": {"method": "r²SCAN", "program": "dft", "energy_above_hull_meV_per_atom": 140, "magnetic_order": "none"}, "notes_on_the_results": {"notes": ["The free electrons' plasma energy is 8.13 eV (7.4 along a, 8.6 along b and 8.3 along c). The plasmon is given for light polarised along b, where the crystal conducts best. With the transitions between bands, the lowest plasmon lies at 12.48 eV, where that polarisation's ε₁ rises through zero and ε₂, with the free electrons' part, is 1.3.", "For light polarised along b, the ε₂ of the transitions between bands is already over 1 at 0.3 eV, the lowest energy that is looked at, so no onset is given. A clear window, in which it stays under 1 just above the plasmon, is looked for only where the plasmon lies under 5 eV.", "At 633 nm, depending on the polarisation, it reflects 77% along a, 82% along b and 76% along c, a contrast of 6 points.", "The absorption of a small sphere of it in water has no strong, clear peak between 0.5 and 5 eV, but rises to 116 μm² per μm³ by 5 eV. The sphere's plasmon needs ε₁ near −3.5 and a small ε₂.", "The remaining notes are on the crystal's structure and ground state.", "Another structure of this formula, one built by analogy with a form of AuSn, in space group P6_3/mmc, lies 23 meV per atom below the crystal."]}, "run_times": {"this_property": ["r²SCAN single point with independent-particle optics (8 atoms, 384 k-points, 192-point k-mesh for the optics, 114 bands, k·p interpolation between the k-points): 2.5 min on 4 vCPUs (Intel Xeon)."]}}